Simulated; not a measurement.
{"formula": "ErAsTe", "space_group": "Pnma", "property": "surface energy and band edges", "of": {"face": "(1 0 2)", "terminations": ["As, with As at 0.15 Å beneath it as cut", "Te, with Te at 0.39 Å, As at 0.84 Å and Er at 1.22 Å beneath it as cut"]}, "method": {"name": "r²SCAN on a slab", "program": "our DFT code"}, "notes": ["The slab's two sides differ, so its energy and stress are their means, and any pair of numbers is in the order of the terminations.", "The slab is bare and stoichiometric. A learned potential (PET-OMat) chose its cut.", "The values leave out spin–orbit coupling.", "The remaining notes are on the crystal's structure and ground state.", "Er is calculated as trivalent, with its 4f electrons held in the core, so their moment and levels are left out. Its PAW file is pslibrary's, regenerated with an added f projector that was set by agreement with VASP.", "The ground state's values with spin–orbit coupling are our DFT code's without it, plus the changes that VASP finds in r²SCAN, since our DFT code can't add it with our PAW files that hold 4f electrons in the core."], "caution": "Some of these results are doubtful; see the notes after them.", "values": {"mean_surface_energy_J_per_m2": null, "ionisation_energy_eV": null, "electron_affinity_eV": null}, "structure": {"cell": {"a": 7.479, "b": 4.028, "c": 9.842}, "sites": [["Er", "4c", 0.2325, 0.25, 0.1583], ["As", "4c", 0.0969, 0.25, 0.4604], ["Te", "4c", 0.0835, 0.25, 0.851]], "relaxed_in": "r²SCAN", "starting_structure": "a measured one from the Crystallography Open Database", "slab": {"atoms": 60, "thickness_A": 20.6, "surface_cell": {"a": 4.03, "b": 17.91, "gamma": 90.0}}}, "ground_state": {"method": "r²SCAN", "program": "our DFT code", "energy_above_hull_meV_per_atom": 0, "magnetic_order_without_4f_moments": "none"}, "notes_on_the_results": {"notes": ["As cut, the slab seems to have an electric field inside, from a polar cut or from charge that passes between its sides, and it wasn't relaxed. Another termination of this face needn't have one. Such a field tilts a slab's levels, and makes its energy depend on its thickness. So its figures are unreliable, and none is given as a value.", "The cut breaks 8.3 Er–As (2.97 to 3.14 Å) and 8.3 Er–Te (3.09 to 3.22 Å) bonds per nm², besides 8.3 As–Te (3.31 Å) contacts, for the two new faces together.", "The remaining notes are on the crystal's structure and ground state.", "Learned potentials relaxed some other structures of this formula and put them higher, and DFT didn't calculate them, so one may still be lower.", "The ground state's band edges weren't searched for again with spin–orbit coupling, so its gap with that may be too wide.", "Without spin–orbit coupling, a narrow gap in r²SCAN of a compound of Sb, Te, Hg or Tl can be too wide as well as too narrow."], "on_the_method": {"known_error": "None applies, since it gives no value."}}, "run_times": {"this_property": ["The learned potential PET-OMat, first guess at the structure, which DFT may not use (12 atoms): 14 s on 4 vCPUs (AMD EPYC).", "The learned potential PET-OMat, screening and relaxations of candidate slabs, 3 runs (at most 128 atoms): from 27 s (1 face) to 3.3 min (14 faces) on 16 vCPUs (AMD EPYC), summing to 5.1 min.", "Our DFT code, r²SCAN relaxation in a fixed cell, 6 runs (cell with vacuum): from 22 s (24 atoms, 18 k-points, 5 steps) to 21 min (72 atoms, 6 k-points, 24 steps) on 16 vCPUs (Intel Xeon), summing to 41 min.", "Our DFT code, r²SCAN relaxation in a fixed cell (120 atoms, 15 k-points, cell with vacuum, 8 steps): 17 min on 32 vCPUs (Intel Xeon).", "Our DFT code, r²SCAN single point, 12 runs: from 18 s (24 atoms, 72 k-points) to 28 min (120 atoms, 28 k-points, cell with vacuum) on 16 vCPUs, summing to 63 min.", "Our DFT code, r²SCAN single point, 6 runs: from 21 s (12 atoms, 126 k-points) to 77 s (24 atoms, 28 k-points, cell with vacuum) on 4 vCPUs (Intel Xeon), summing to 3.8 min.", "Our DFT code, r²SCAN single point (120 atoms, 28 k-points, cell with vacuum): 13 min on 32 vCPUs (Intel Xeon).", "Our DFT code, r²SCAN single point with band energies, 2 runs (36 atoms, cell with vacuum): 1.7 min (21 k-points, bands at 21 k-points) and 2.5 min (28 k-points, bands at 26 k-points) on 16 vCPUs (Intel Xeon).", "Our DFT code, r²SCAN single point with band energies (12 atoms, 72 k-points, bands at 1 k-point): 19 s on 4 vCPUs (Intel Xeon).", "Our DFT code, HSE06 single point with band energies (12 atoms, 72 k-points, bands at 5 k-points): 5.1 min on 16 vCPUs (Intel Xeon).", "Our DFT code, HSE06 single point, 2 runs (24 atoms, cell with vacuum): 12 min (12 k-points) and 12 min (8 k-points) on 16 vCPUs (Intel Xeon).", "Our DFT code, HSE06 single point (72 atoms, 6 k-points, cell with vacuum): 3.4 h on 32 vCPUs (Intel Xeon).", "Together these used 164 vCPU-hours.", "These runs were for 5 cuts of its faces together."]}}